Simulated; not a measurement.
{"formula": "Zr5TaSb2", "space_group": "I4/mcm", "property": "relaxed structure and formation energy", "method": {"name": "r²SCAN", "program": "dft", "known_error": "On compounds other than oxides and halides in our tests, it missed measured formation enthalpies by 0.06 eV per atom and volumes by 1.6% on average. Its competing phases and elements may have used any of our builds. Put on one zero, their energies agreed within 0.13 meV per atom in nine of ten, but about one magnetic run in fifty ended in another state."}, "notes": ["A learned potential took the relaxation's first steps, and DFT finished it. No distortion of lower symmetry was looked for, except any that an order of spins or orbitals brings, so the crystal may be unstable against one.", "The values with spin–orbit coupling rest on a further run, with no atom moved. All the others leave it out.", "The hull is built from a list of measured and predicted phases of these elements, in the same method. Most of those were relaxed by a learned potential and then loosely by DFT, which in a few left the potential's cell as it was.", "In our tests the cohesive energies of 22 transition metals missed by 0.4 eV per atom on average, and a compound carries its elements' errors in proportion.", "The states at the Fermi level are averaged over about 0.1 eV.", "A label such as Zr1 counts that element's sites, in the structure's order.", "The formation energy is relative to ω-Zr (lower in r²SCAN than its usual form), bcc Ta and rhombohedral Sb.", "Our list of phases has no other structure of this formula, so none was compared."], "values": {"formation_energy_eV_per_atom": -0.535, "energy_above_hull_meV_per_atom": 34, "cohesive_energy_eV_per_atom": 5.72, "band_gap_eV": 0.0, "states_at_fermi_level_per_eV_per_atom": 0.9, "unenhanced_sommerfeld_coefficient_mJ_per_K2_per_mol_of_atoms": 2.12, "density_g_per_cm3": 8.18, "volume_Å3_per_atom": 22.34, "magnetic_order": "none", "formation_energy_with_spin_orbit_eV_per_atom": -0.54, "band_gap_with_spin_orbit_eV": 0.0, "states_at_fermi_level_with_spin_orbit_per_eV_per_atom": 0.81, "dimensions_of_bonding": 3, "is_polar": false, "nearest_neighbours_Å": {"Ta–Ta": 2.83, "Zr–Zr": 2.83, "Zr–Ta": 2.92, "Zr–Sb": 2.93}, "neighbours": {"Zr1": "10 Zr (2 at 2.83 and 8 at 3.62 Å) and 4 Sb at 2.93 Å", "Zr2": "2 Ta at 2.92 Å, 4 Sb (1 at 3.00, 1 at 3.03 and 2 at 3.29 Å) and 9 Zr (3 at 3.32, 2 at 3.56 and 4 at 3.62 Å)", "Ta": "2 Ta at 2.83 Å and 8 Zr at 2.92 Å", "Sb": "10 Zr at 2.93 to 3.29 Å"}, "shortest_distances_of_other_pairs_Å": {"Sb–Sb": 3.99}, "lowest_mixture_of_other_formulas": [{"formula": "Zr3Sb", "space_group": "I-4", "share_of_atoms": 0.5, "formation_energy_eV_per_atom": -0.577, "structure_is_from": "the Materials Project"}, {"formula": "Zr2Sb", "space_group": "I4/mmm", "share_of_atoms": 0.375, "formation_energy_eV_per_atom": -0.745, "structure_is_from": "the Materials Project"}, {"formula": "Ta", "space_group": "P-42_1m", "share_of_atoms": 0.125, "formation_energy_eV_per_atom": -0.01, "lies_below_the_elements_reference": true, "structure_is_from": "the Materials Project"}], "energy_above_that_mixture_meV_per_atom": 34}, "structure": {"cell": {"a": 11.246, "c": 5.653}, "sites": [["Zr", "4b", 0, 0.5, 0.25], ["Zr", "16k", 0.0775, 0.214, 0], ["Ta", "4a", 0, 0, 0.25], ["Sb", "8h", 0.1613, 0.6613, 0]], "relaxed_in": "r²SCAN", "before_relaxation": {"source": "a calculated one, made by putting other elements into a structure from the Materials Project or the Crystallography Open Database and relaxing it with the learned potential PET-OMat", "space_group": "I4/mcm", "cell": {"a": 11.261, "c": 5.666}, "sites": [["Zr", "4b", 0, 0.5, 0.25], ["Zr", "16k", 0.0778, 0.2147, 0], ["Ta", "4a", 0, 0, 0.25], ["Sb", "8h", 0.1613, 0.6613, 0]]}}, "notes_on_the_results": {"notes": ["No lower state came from starting with parallel or opposed spins."]}, "run_times": {"relaxation_and_ground_state": ["The learned potential PET-MAD, first guess at the structure, which DFT may not use (16 atoms): 9 s on 4 vCPUs (Intel Xeon).", "r²SCAN single point, 16 runs: from 11 s (16 atoms, 24 k-points, spin-polarised) to 3.9 min (16 atoms, 160 k-points, spin-polarised, light settings) on 4 vCPUs, summing to 18 min.", "r²SCAN relaxation (16 atoms, 160 k-points, 5 steps): 11 s on 16 vCPUs (AMD EPYC).", "r²SCAN single point with band energies (16 atoms, 160 k-points, bands at 82 k-points): 67 s on 4 vCPUs (Intel Xeon Platinum 8175M).", "r²SCAN single point with density of states (16 atoms, 81 k-points, 648-point k-mesh for the density of states): 24 s on 4 vCPUs (AMD EPYC 9R45).", "r²SCAN+SOC single point with density of states (16 atoms, 81 k-points, 648-point k-mesh for the density of states): 61 s on 16 vCPUs (Intel Xeon).", "Together these used 98 vCPU-minutes."]}}